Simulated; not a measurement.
{"formula": "Cu2Al2Te3Se", "space_group": "C2", "property": "point defect", "of": {"defect": "N on Te's site", "site": ["Te", "4c", 0.2498, 0.7359, 0.7594]}, "method": {"name": "DD-RSH-CAM supercell at one k-point, with the atoms held where r²SCAN+rVV10 left them after a search in PBEsol, and corrected for its size", "program": "VASP 6.6.1, with our DFT code for the band gap and the permittivities, and pydefect 0.10.1 for the correction", "known_error": "Four deep acceptors' levels were 0.4 to 1.2 eV deeper than measured."}, "notes": ["Only the nearest neighbours are listed, so longer bonds may be left out.", "A shallow level's depth isn't the hybrid's own, since the model takes its mass and permittivity from the study in r²SCAN.", "The remaining notes are on the crystal's structure and ground state.", "r²SCAN+rVV10 puts Cu's and Ag's filled d levels too high, so such a compound's gap is typically 0.6 to 1.1 eV too narrow, and can close."], "caution": "Some of these results are doubtful; see the notes after them.", "values": {"host_band_gap_eV": 2.48, "stable_charges": [0, -1], "transition_levels": [{"charges": "0/-1", "above_valence_band_eV": 0.06, "below_conduction_band_eV": 2.42, "kind": "shallow acceptor"}]}, "structure": {"cell": {"a": 13.076, "b": 5.901, "c": 5.909, "beta": 116.39}, "sites": [["Cu", "4c", 0.1195, 0, 0.8569], ["Al", "4c", 0.1204, 0.474, 0.3827], ["Te", "2a", 0, 0.7421, 0], ["Te", "4c", 0.2498, 0.7359, 0.7594], ["Se", "2b", 0, 0.236, 0.5]], "relaxed_in": "r²SCAN+rVV10", "starting_structure": "a calculated one from the Open Quantum Materials Database"}, "ground_state": {"method": "r²SCAN+rVV10", "program": "our DFT code", "energy_above_hull_meV_per_atom": 13, "magnetic_order": "none"}, "notes_on_the_results": {"notes": ["Charges from +1 to −1 were calculated, in a supercell of 48 atoms whose images lie 11.0 Å apart. There, at one mean-value k-point, away from Γ, VASP relaxed eight defect structures with PBEsol, and then, with r²SCAN+rVV10, the best at each charge that the defect held. A relaxation stops, often at its first step in the second functional, once it is predicted to gain under 4 meV more in the first or 8 meV in the second, and that gain is counted. One that runs out of steps may have up to 50 meV left. The size correction (after Kumagai and Oba) uses a static permittivity of 9.7 to 10.1 by axis. Of two sites it is on the one that is lowest at a charge of −1, by 0.15 eV in PBEsol. Its other charges were started only there, and on another site its levels may differ.", "VASP then ran DD-RSH-CAM on two of the defect's structures and on the perfect cell, with the atoms held. Those are the states that were stable in r²SCAN or might become so, and the hybrid hasn't tested any other charge. The valence-band top is the perfect cell's highest level, moved by r²SCAN's step from its k-point to the true top, and the gap of 2.5 eV is DD-RSH-CAM's by our DFT code. These values leave out spin–orbit coupling, which narrows the ground state's gap by 0.10 eV. DD-RSH-CAM's share of exact exchange falls from 100% at short range to 12% at long range, which is the inverse of the crystal's electronic permittivity, and is half way between at 0.4 Å. In our tests DD-RSH-CAM gives Cu₂O its measured gap, but makes those of CuCl, CuBr and CuI 0.5 to 0.8 eV too wide.", "As the Fermi level rises through the gap, the defect's charge goes from 0 to −1. (0/−1) is shallow: no deeper state of its hole was found, and a hydrogen-like model with a calculated band mass of 0.43 free-electron masses binds it by roughly 0.06 eV. No positive state was found to be stable in the gap.", "Counting from the valence-band top, the study from r²SCAN+rVV10's energies, in HSE06's gap of 2.0 eV, has (0/−1) shallow, about 0.06 eV from the valence-band top by a hydrogen-like model.", "At a charge of −1, it has 2 Al at 1.84 Å and 2 Cu at 1.96 to 2.01 Å, where Te had 2 Cu at 2.56 Å and 2 Al at 2.62 Å, and lies 0.4 Å off the site, and one Cu atom has moved 1.1 Å towards the defect's site.", "In DD-RSH-CAM some of the charge is in a band at a charge of 0, so that state is left out.", "At a charge of −1, DD-RSH-CAM leaves a force of 0.8 eV/Å, net of any in the perfect cell, on an atom, so that state might gain up to some tenths of an eV by relaxing.", "These further numbers aren't settled. A state at a charge of 0 isn't counted, since some of the charge is in a band. If it is counted, then by DD-RSH-CAM's own states, at 0 and −1, (0/−1) lies 0.11 eV above the valence-band top. The energy of so spread a hole depends on the cell. At its one k-point, the perfect crystal's highest filled level lies 0.20 eV below the valence-band top, and the hole gains up to 0.21 eV by exchange with itself."]}, "run_times": {"this_property": ["Our DFT code, r²SCAN DFPT permittivity and Born charges with their ground state (8 atoms, 128 k-points, further k-points of its own for the field's response): 50 s on 16 vCPUs (AMD EPYC).", "Our DFT code, RPA@r²SCAN dielectric matrix at one q-point with its ground state (8 atoms, 4 k-points, 852 empty bands, 150 eV screening cutoff): 18 s on 16 vCPUs (AMD EPYC).", "Our DFT code, DD-RSH-CAM single point (8 atoms, 75 k-points): 95 s on 16 vCPUs (AMD EPYC).", "Our DFT code, DD-RSH-CAM's screened stand-in single point with band energies (8 atoms, 75 k-points, bands at 3 k-points): 2.3 min on 16 vCPUs (AMD EPYC).", "Our DFT code, r²SCAN single point, 2 runs (8 atoms): 12 s (48 k-points) and 21 s (200 k-points) on 4 vCPUs (AMD EPYC).", "Our DFT code, r²SCAN single point with band energies, 3 runs (8 atoms): from 11 s (48 k-points, bands at 20 k-points) to 24 s (48 k-points, bands at 106 k-points) on 4 vCPUs (AMD EPYC), summing to 57 s.", "Our DFT code, HSE06 single point with band energies (8 atoms, 75 k-points, bands at 3 k-points): 2.0 min on 16 vCPUs (AMD EPYC).", "Our DFT code, r²SCAN DFPT Γ-point phonons, permittivity and Born charges with their ground state (8 atoms, 128 k-points, further k-points of its own for the field's response): 1.7 min on 16 vCPUs (AMD EPYC).", "pydefect, finite-size charge corrections, 8 runs: 2 to 5 s each on 4 vCPUs, summing to 21 s.", "Its runs, timed or not, include those on the perfect crystal, and the semilocal search for the defect's structures."]}}